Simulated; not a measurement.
{"formula": "MnI2", "space_group": "P-3m1", "property": "the band gap in the modified Becke–Johnson potential, a semilocal stand-in for a hybrid", "method": {"name": "the mBJ potential, starting from the crystal as relaxed in r²SCAN+U+rVV10 (U = 1.7 eV on Mn)", "program": "VASP 6.6.1", "run_in": "mBJ", "in_general": "Tran and Blaha's potential (2009) is made for gaps. It is self-consistent on the ground state's structure and magnetic order, without spin–orbit coupling. In our tests against measured gaps, it erred by 0.2 eV without bias for 29 common s–p semiconductors, where r²SCAN was 0.55 too low. mBJ averaged 0.7 too low for wide-gap insulators, 0.4 for empty d shells and 1.3 for copper(I). Open d shells can be far off. VASP gives the potential and its levels, and our own scripts find the band edges.", "caveats": ["The authors of mBJ fitted its two parameters to the measured band gaps of 23 solids, and this crystal may have been among them."]}, "structure": {"cell": {"a": 4.144, "c": 6.843}, "sites": [["Mn", "1a", 0, 0, 0], ["I", "2d", "1/3", "2/3", 0.2438]], "relaxed_in": "r²SCAN+U+rVV10 (U = 1.7 eV on Mn)", "starting_structure": "a calculated one from the Materials Project"}, "values": {"band_gap_in_mBJ_in_eV": 2.1, "excess_of_the_least_direct_gap_over_the_band_gap_in_mBJ_in_eV": 0.19}, "notes_on_the_results": {"notes": ["Band gap in mBJ, by VASP, on the structure and in the magnetic order that r²SCAN+U+rVV10 gave: 2.10 eV, indirect. The least direct gap is 2.29 eV. That is in the zone of the magnetic cell, which is twice as large as the crystal's primitive cell and folds its bands.", "The potential's strength c, which follows from the cell's mean of |∇ρ|/ρ, is 1.25. Becke and Johnson's own potential has c = 1.", "Band gap in r²SCAN+U+rVV10 itself, by our DFT code in the ground state: 2.82 eV, indirect.", "Moments within atomic spheres in mBJ: Mn 4.54 μB (r²SCAN+U+rVV10 has 4.63)."]}, "run_times": {"this_calculation": ["VASP, mBJ ground state and band-edge search, including its r²SCAN start (6 atoms, 72 k-points, spin-polarised): 3.6 min on 16 vCPUs (AMD EPYC)."]}}